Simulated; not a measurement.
{"formula": "KAgBiCl6", "space_group": "C2", "property": "relaxed structure and formation energy", "method": {"name": "r²SCAN+rVV10", "program": "dft"}, "notes": ["A learned potential took the relaxation's first steps, and DFT finished it. No distortion of lower symmetry was looked for, except any that an order of spins or orbitals brings, so the crystal may be unstable against one.", "The values with spin–orbit coupling rest on a further run, with no atom moved and the spins started along c. All the others leave it out. In our tests on four compounds of Pb, formation energies lay 0.12 eV per atom below measured enthalpies on average without the coupling, and 0.03 below with it.", "The hull is built from a list of measured and predicted phases of these elements, in the same method. Most of those were relaxed by a learned potential and then loosely by DFT, which in a few left the potential's cell as it was.", "In our tests the cohesive energies of 22 transition metals missed by 0.4 eV per atom on average, and a compound carries its elements' errors in proportion.", "Without spin–orbit coupling, which lowers free atoms of Tl, Pb, Bi and Po, the cohesive energy is too high.", "A label such as Cl1 counts that element's sites, in the structure's order.", "The formation energy is relative to bcc K, fcc Ag, rhombohedral Bi and Cl₂ molecules.", "Our list of phases has no other structure of this formula, so none was compared.", "Its gap is called direct or indirect in the zone of the magnetic cell, which is twice as large as the crystal's primitive cell and folds its bands.", "Without a U, the gap in r²SCAN+rVV10 of a compound with moments on an open d shell can be several times too narrow.", "r²SCAN+rVV10 can choose the wrong magnetic order, or give one to a crystal that really has none."], "structure": {"cell": {"a": 7.134, "b": 11.601, "c": 6.555, "beta": 93.84}, "sites": [["K", "2a", 0, 0, 0], ["Ag", "2b", 0, 0.3234, 0.5], ["Bi", "2b", 0, 0.6651, 0.5], ["Cl", "4c", 0.1258, 0.4735, 0.7378], ["Cl", "4c", 0.177, 0.8064, 0.755], ["Cl", "4c", 0.1769, 0.1741, 0.7066]], "relaxed_in": "r²SCAN+rVV10", "before_relaxation": {"source": "a calculated one from the Alexandria database", "space_group": "C2", "cell": {"a": 7.312, "b": 11.797, "c": 6.918, "beta": 94.06}, "sites": [["K", "2a", 0, 0, 0], ["Ag", "2b", 0, 0.3264, 0.5], ["Bi", "2b", 0, 0.6686, 0.5], ["Cl", "4c", 0.1263, 0.4773, 0.7244], ["Cl", "4c", 0.1704, 0.8077, 0.7471], ["Cl", "4c", 0.1795, 0.1777, 0.694]]}}, "values": {"formation_energy_eV_per_atom": -1.236, "energy_above_hull_meV_per_atom": 47, "cohesive_energy_eV_per_atom": 2.85, "band_gap_eV": 0.65, "gap_is_direct": false, "least_direct_gap_eV": 0.75, "density_g_per_cm3": 3.49, "volume_Å3_per_atom": 30.07, "magnetic_order": "antiferromagnetic", "kind_of_order_is_decided_in_this_method": true, "net_moment_μB_per_formula_unit": 0.0, "formation_energy_with_spin_orbit_eV_per_atom": -1.188, "band_gap_with_spin_orbit_eV": 0.64, "dimensions_of_bonding": 3, "is_polar": true, "nearest_neighbours_Å": {"Ag–Cl": 2.47, "Bi–Cl": 2.61, "K–Cl": 3.08}, "neighbours": {"K": "6 Cl (2 at 3.08, 2 at 3.09 and 2 at 3.11 Å) [KCl₆ octahedron, angles 81 to 99°]", "Ag": "6 Cl (2 at 2.47, 2 at 2.49 and 2 at 2.94 Å) [AgCl₆ octahedron, uneven bonds, angles 83 to 98°]", "Bi": "6 Cl (2 at 2.61, 2 at 2.75 and 2 at 2.83 Å) [BiCl₆ octahedron, angles 76 to 102°]", "Cl1": "1 Ag at 2.47 Å, 1 Bi at 2.83 Å and 1 K at 3.09 Å", "Cl2": "1 Bi at 2.61 Å, 1 Ag at 2.94 Å and 1 K at 3.08 Å", "Cl3": "1 Ag at 2.49 Å, 1 Bi at 2.75 Å (Ag–Cl–Bi 100°) and 1 K at 3.11 Å"}, "shortest_distances_of_other_pairs_Å": {"Ag–Bi": 3.96}, "lowest_mixture_of_other_formulas": [{"formula": "KAgCl3", "space_group": "Pnma", "share_of_atoms": 0.556, "formation_energy_eV_per_atom": -1.326, "structure_is_from": "Alexandria"}, {"formula": "BiCl3", "space_group": "Cmc2_1", "share_of_atoms": 0.444, "formation_energy_eV_per_atom": -1.23, "structure_is_from": "our own calculations"}], "energy_above_that_mixture_meV_per_atom": 47}, "notes_on_the_results": {"notes": ["Through its 6 Cl, Ag shares edges with 3 Bi. Through its 6 Cl, Bi shares edges with 3 Ag. That count leaves out K.", "Spin–orbit coupling changes the gap by at most a third, and on average narrows the direct gaps by under a third of the least one, so the bands are taken not to be inverted by it."], "on_the_method": {"known_error": "On compounds with a large volume per atom in our tests, it missed measured formation enthalpies by 0.06 eV per atom and volumes by 1.7% on average. Its competing phases and elements may have used any of our builds. Put on one zero, their energies agreed within 0.13 meV per atom in nine of ten, but about one magnetic run in fifty ended in another state."}}, "run_times": {"relaxation_and_ground_state": ["The learned potential PET-MAD, first guess at the structure, which DFT may not use (9 atoms): 8 s on 4 vCPUs (AMD EPYC).", "r²SCAN+rVV10 single point, 4 runs (9 atoms): from 6 s (48 k-points, light settings) to 15 s (4×4×4 k-mesh, spin-polarised, light settings) on 4 vCPUs, summing to 46 s.", "r²SCAN+rVV10 single point, 8 runs (spin-polarised): from 10 s (18 atoms, 24 k-points, light settings) to 31 s (18 atoms, 72 k-points) on 16 vCPUs (Intel Xeon), summing to 2.1 min.", "r²SCAN+rVV10 relaxation (9 atoms, 72 k-points, spin-polarised, 7 steps): 28 s on 16 vCPUs (Intel Xeon).", "r²SCAN+rVV10 single point with band energies, 3 runs (18 atoms, spin-polarised): from 24 s (24 k-points, bands at 14 k-points) to 72 s (72 k-points, bands at 95 k-points) on 16 vCPUs (Intel Xeon), summing to 2.5 min.", "r²SCAN+rVV10+SOC single point with band energies, 2 runs (18 atoms, 24 k-points): 47 s (bands at 14 k-points) and 66 s (with a search for the band edges over many further k-points) on 16 vCPUs (Intel Xeon).", "Together these used 1.9 vCPU-hours."]}}